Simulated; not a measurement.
{"formula": "C11H10N2O3", "space_group": "P-1", "property": "relaxed structure and formation energy", "method": {"name": "r²SCAN+rVV10", "program": "dft", "known_error": "On molecular and organic crystals with hydrogen in our tests, none with a Hubbard U, it put 14 formation energies 0.1 eV per atom below their measured enthalpies, and made volumes 5% too small, on average. Its competing phases and elements may have used any of our builds. Put on one zero, their energies agreed within 0.13 meV per atom in nine of ten, but about one magnetic run in fifty ended in another state."}, "notes": ["The hull is built from a list of measured and predicted phases of these elements, in the same method. Most of those were relaxed by a learned potential and then loosely by DFT, which in a few left the potential's cell as it was.", "The formation energy leaves out zero-point energy, which matters with so much hydrogen.", "The cohesive energy is relative to free atoms, and not to free molecules.", "An organic compound can lie far above the hull and still keep, since its bonds change only over high barriers.", "The groups are judged by their atoms' distances, and leave out bonds to metals.", "A label such as C1 counts that element's sites, in the structure's order.", "The formation energy is relative to graphite, H₂ molecules, O₂ molecules and N₂ molecules.", "Our list of phases has no other structure of this formula, so none was compared.", "In a crystal of molecules, the gap in r²SCAN+rVV10 was typically 35 to 45% narrower than by G₀W₀ in our tests."], "structure": {"cell": {"a": 6.661, "b": 6.912, "c": 11.808, "alpha": 75.03, "beta": 75.14, "gamma": 67.34}, "sites": [["C", "2i", 0.0816, 0.0935, 0.1909], ["C", "2i", 0.1126, 0.7096, 0.7954], ["C", "2i", 0.1628, 0.617, 0.6868], ["C", "2i", 0.1756, 0.7485, 0.5745], ["C", "2i", 0.1997, 0.4009, 0.6924], ["C", "2i", 0.1997, 0.5811, 0.9062], ["C", "2i", 0.2052, 0.7018, 0.9939], ["C", "2i", 0.2293, 0.6674, 0.4708], ["C", "2i", 0.2552, 0.318, 0.5895], ["C", "2i", 0.2705, 0.4516, 0.4798], ["C", "2i", 0.3214, 0.0101, 0.1582], ["H", "2i", 0.0388, 0.8039, 0.0266], ["H", "2i", 0.1469, 0.9159, 0.568], ["H", "2i", 0.1865, 0.297, 0.7773], ["H", "2i", 0.2421, 0.768, 0.3844], ["H", "2i", 0.2764, 0.5888, 0.0684], ["H", "2i", 0.2882, 0.1506, 0.5945], ["H", "2i", 0.3023, 0.806, 0.9508], ["H", "2i", 0.3675, 0.091, 0.0682], ["H", "2i", 0.3816, 0.8379, 0.1638], ["H", "2i", 0.3937, 0.0525, 0.2176], ["O", "2i", 0.2633, 0.3866, 0.9255], ["O", "2i", 0.3473, 0.4786, 0.2753], ["O", "2i", 0.3661, 0.1695, 0.3842], ["N", "2i", 0.0918, 0.9493, 0.773], ["N", "2i", 0.3313, 0.3613, 0.3727]], "relaxed_in": "r²SCAN+rVV10", "before_relaxation": {"source": "a measured one from the Crystallography Open Database", "space_group": "P-1", "cell": {"a": 6.919, "b": 7.062, "c": 11.947, "alpha": 74.48, "beta": 74.71, "gamma": 66.39}, "sites": [["C", "2i", 0.0826, 0.0993, 0.1919], ["C", "2i", 0.1096, 0.7083, 0.7938], ["C", "2i", 0.1633, 0.615, 0.6859], ["C", "2i", 0.1833, 0.7416, 0.574], ["C", "2i", 0.1938, 0.4043, 0.692], ["C", "2i", 0.2015, 0.5823, 0.9028], ["C", "2i", 0.2033, 0.7018, 0.9892], ["C", "2i", 0.2353, 0.6607, 0.4721], ["C", "2i", 0.2477, 0.322, 0.5907], ["C", "2i", 0.2682, 0.451, 0.4822], ["C", "2i", 0.317, 0.0157, 0.1582], ["H", "2i", 0.059, 0.7863, 0.0178], ["H", "2i", 0.1611, 0.8825, 0.5683], ["H", "2i", 0.1774, 0.3187, 0.7653], ["H", "2i", 0.2478, 0.7459, 0.3982], ["H", "2i", 0.2668, 0.6045, 0.0542], ["H", "2i", 0.27, 0.1814, 0.5955], ["H", "2i", 0.2852, 0.7909, 0.9507], ["H", "2i", 0.3583, 0.0805, 0.0788], ["H", "2i", 0.3651, 0.8664, 0.1631], ["H", "2i", 0.3807, 0.0454, 0.2107], ["O", "2i", 0.2694, 0.3912, 0.921], ["O", "2i", 0.3464, 0.476, 0.2785], ["O", "2i", 0.3567, 0.1735, 0.3871], ["N", "2i", 0.0818, 0.9476, 0.7704], ["N", "2i", 0.3276, 0.3609, 0.3752]]}}, "values": {"formation_energy_eV_per_atom": -0.064, "energy_above_hull_meV_per_atom": 397, "cohesive_energy_eV_per_atom": 4.92, "band_gap_eV": 2.48, "gap_is_direct": true, "least_direct_gap_eV": 2.48, "density_g_per_cm3": 1.52, "volume_Å3_per_atom": 9.18, "magnetic_order": "none", "covalent_groups_of_non_metals_per_formula_unit": {"C11H10N2O3": 1}, "dimensions_of_bonding": 0, "is_polar": false, "nearest_neighbours_Å": {"C–H": 1.08, "C–O": 1.22, "O–N": 1.23, "C–N": 1.24, "C–C": 1.38}, "neighbours": {"C1": "1 N at 1.24 Å and 2 C at 1.46 and 1.48 Å", "C2": "3 C (2 at 1.48 and 1 at 1.49 Å) and 1 N at 1.57 Å", "C3": "3 C (2 at 1.40 and 1 at 1.48 Å)", "C4, C5, C8 and C9": "1 H at 1.08 Å and 2 C at 1.38 to 1.40 Å (C–C–C 119 to 121°)", "C6": "1 O at 1.22 Å and 2 C at 1.49 and 1.50 Å", "C7 and C11": "3 H at 1.09 Å and 1 C at 1.46 to 1.50 Å", "C10": "2 C at 1.39 Å and 1 N at 1.45 Å", "H1, H2, H3, H4, H5, H6, H7, H8, H9 and H10": "1 C at 1.08 to 1.09 Å", "O1": "1 C at 1.22 Å", "O2 and O3": "1 N at 1.23 Å", "N1": "2 C at 1.24 and 1.57 Å (63° apart)", "N2": "2 O at 1.23 Å (123° apart) and 1 C at 1.45 Å"}, "lowest_mixture_of_other_formulas": [{"formula": "C", "share_of_atoms": 0.404}, {"formula": "(NH4)2CO3·H2O", "space_group": "Pnma", "share_of_atoms": 0.327, "formation_energy_eV_per_atom": -0.855, "structure_is_from": "OQMD"}, {"formula": "NH3·H2O", "space_group": "Pbca", "share_of_atoms": 0.269, "formation_energy_eV_per_atom": -0.675}], "energy_above_that_mixture_meV_per_atom": 397}, "measured": ["Measured at 113 K: a = 6.919 Å, b = 7.062 Å, c = 11.947 Å, α = 74.48°, β = 74.71° and γ = 66.39° (Li et al., Organic letters, 2009; COD 1503923). The relaxed volume is 5.9% smaller. In the measured cell, the relaxed fractional coordinates put every atom but H within 0.09 Å of its measured place, and every H within 0.22 Å. A measured place of H is often rough, above all where it was found with X-rays, which hardly see H and put it too near the atom that it is bonded to."], "notes_on_the_results": {"notes": ["DFT reaches this structure both by itself and after a learned potential has taken the relaxation's first steps. No distortion of lower symmetry was looked for, except any that an order of spins or orbitals brings, so the crystal may be unstable against one.", "Its volume ends 6% smaller than in the measured structure from which it began. The calculation leaves out thermal and zero-point expansion.", "The strongest bonds, judged by their lengths, form separate C₁₁H₁₀O₃N₂ groups, and the shortest contact between those is H–O at 2.25 Å. Between atoms other than H it is C–O at 3.17 Å.", "No moments survive from a start with parallel spins.", "The band gap is direct, at the zone-boundary point k = (0.5, 0, 0.5). The conduction bands are as low at a point near k = (0.39, 0.1, 0.58), to within 0.01 eV. Here k is in the reciprocal axes of the conventional cell."]}, "run_times": {"relaxation_and_ground_state": ["The learned potential PET-MAD, first guess at the structure, which DFT may not use (52 atoms): 60 s on 4 vCPUs (AMD EPYC).", "r²SCAN+rVV10 single point, 2 runs (52 atoms, 24 k-points, spin-polarised): 7 to 26 s each on 16 vCPUs.", "r²SCAN+rVV10 relaxation, 4 runs (52 atoms): from 11 s (24 k-points, 2 steps) to 28 s (90 k-points, 2 steps) on 16 vCPUs, summing to 71 s.", "r²SCAN+rVV10 single point with band energies, 3 runs (52 atoms, 24 k-points): from 8 s (bands at 52 k-points) to 24 s (bands at 92 k-points) on 16 vCPUs, summing to 49 s.", "Together these used 45 vCPU-minutes."]}}